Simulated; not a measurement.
{"formula": "Ti3In", "space_group": "P6_3/mmc", "property": "a calculation that gave no result", "of": {"calculation": "a core-hole calculation", "settings": {"element": "In", "functional": "hse06"}}, "method": {"name": "a core-hole calculation in HSE06, for the crystal as relaxed in r²SCAN", "program": "dft"}, "notes": ["The remaining notes are on the crystal's structure and ground state.", "A real form can lie above another if it is made at high pressure or temperature. DFT can also misrank two forms, as r²SCAN puts rutile above anatase, and hcp Co above bcc."], "caution": "The crystal's structure or ground state is in some doubt; see the notes after the results.", "structure": {"cell": {"a": 5.9, "c": 4.771}, "sites": [["Ti", "6h", 0.8345, 0.669, 0.25], ["In", "2c", "1/3", "2/3", 0.25]], "relaxed_in": "r²SCAN", "starting_structure": "a calculated one from the Materials Project"}, "ground_state": {"method": "r²SCAN", "program": "dft", "energy_above_hull_meV_per_atom": 20, "magnetic_order": "none"}, "notes_on_the_results": {"notes": ["The DFT code gave no binding energy, since with the hole the supercell's moments or occupations changed by more than it allows for a hole.", "The remaining notes are on the crystal's structure and ground state.", "The crystal lies 20 meV per atom above another structure of this formula, one from the Materials Project in space group I4/mmm."]}, "run_times": {"this_calculation": ["HSE06 single point (8 atoms, 216 k-points): 71 s on 16 vCPUs (AMD EPYC).", "HSE06 ΔSCF core-level binding energy from a ground state and a spin-polarised core-hole run, with its final state rejected (48 atoms, 36 k-points): 5.4 h on 32 vCPUs (Intel Xeon).", "Together these used 174 vCPU-hours."]}}